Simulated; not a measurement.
{"formula": "C17H15ClO", "space_group": "P-1", "property": "refractive index and optical absorption", "method": {"name": "r²SCAN+rVV10 by independent particles, moved to HSE06's gap, without excitons, local fields, phonons or spin–orbit coupling", "program": "dft", "known_error": "In our tests on three crystals of molecules or rare-gas atoms the refractive index was 6 to 9% too high, partly because their relaxed cells are denser than the measured ones."}, "notes": ["Local fields, which are strong in a molecule or a molecular ion, would lower the index most along its bonds, and can halve the birefringence, though they hardly changed a carbonate's.", "The onsets rest on HSE06's gap, which is too narrow in such crystals, and leave out excitons, which lower a real edge and so take back much of that error, or reverse it. In our two tests, that gap lay 0.3 and 0.4 eV above the measured edge of absorption.", "Coordinates of k are in the reciprocal axes of the conventional cell.", "The remaining notes are on the crystal's structure and ground state.", "In a crystal of molecules, the gap in r²SCAN+rVV10 was typically 35 to 45% narrower than by G₀W₀ in our tests."], "structure": {"cell": {"a": 5.825, "b": 7.41, "c": 15.331, "alpha": 99.82, "beta": 99.15, "gamma": 96.08}, "sites": [["C", "2i", 0.0007, 0.1815, 0.1292], ["C", "2i", 0.0348, 0.2194, 0.0395], ["C", "2i", 0.0391, 0.8931, 0.7028], ["C", "2i", 0.1536, 0.7332, 0.1069], ["C", "2i", 0.1682, 0.7423, 0.0208], ["C", "2i", 0.1792, 0.1782, 0.2827], ["C", "2i", 0.1722, 0.4619, 0.6196], ["C", "2i", 0.1974, 0.2133, 0.198], ["C", "2i", 0.2168, 0.8888, 0.854], ["C", "2i", 0.2369, 0.9283, 0.77], ["C", "2i", 0.3012, 0.7176, 0.264], ["C", "2i", 0.3101, 0.4328, 0.7798], ["C", "2i", 0.3307, 0.6871, 0.1738], ["C", "2i", 0.3416, 0.4043, 0.6902], ["C", "2i", 0.4278, 0.7156, 0.4281], ["C", "2i", 0.4625, 0.6763, 0.3323], ["C", "2i", 0.4687, 0.3872, 0.8471], ["H", "2i", -0.0091, 0.7646, 0.1287], ["H", "2i", 0.0209, 0.5071, 0.6463], ["H", "2i", 0.1105, 0.3501, 0.5613], ["H", "2i", 0.1474, 0.7767, 0.2808], ["H", "2i", 0.1579, 0.4941, 0.7966], ["H", "2i", 0.2552, 0.5771, 0.5941], ["H", "2i", 0.3306, 0.2048, 0.3366], ["H", "2i", 0.3944, 0.5876, 0.4535], ["H", "2i", 0.3281, 0.7218, -0.0052], ["H", "2i", 0.3646, 0.2684, 0.1841], ["H", "2i", 0.3715, 0.9168, 0.9066], ["H", "2i", 0.4031, 0.987, 0.7568], ["H", "2i", 0.416, 0.203, 0.5278], ["H", "2i", 0.2796, 0.7918, 0.4348], ["H", "2i", 0.4378, 0.4098, 0.9158], ["O", "2i", 0.2312, 0.2199, 0.019], ["Cl", "2i", 0.0661, 0.939, 0.5971]], "relaxed_in": "r²SCAN+rVV10", "starting_structure": "a measured one from the Crystallography Open Database"}, "values": {"refractive_index_at_long_wavelengths": 1.88, "electronic_permittivity": 3.59, "refractive_index_at_589_nm": 1.99, "refractive_index_at_589_nm_by_polarisation": {"nearly perpendicular to the ac plane": 1.6, "at 18° from a": 1.93, "at 28° from c": 2.43}, "birefringence_at_long_wavelengths": 0.613, "birefringence_at_589_nm": 0.825, "abbe_number": 8.4, "onset_of_direct_absorption_at_1_per_μm_eV": 3.11, "onset_above_band_gap_eV": 0.24, "onset_of_direct_absorption_at_10_per_μm_eV": 3.21, "direct_absorption_at_589_nm_per_μm": 0, "efficiency_of_an_ideal_solar_cell_0.5_μm_thick_by_direct_absorption_percent": 3.9}, "ground_state": {"method": "r²SCAN+rVV10", "program": "dft", "energy_above_hull_meV_per_atom": 170, "magnetic_order": "none"}, "notes_on_the_results": {"notes": ["Every transition is moved up by 0.67 eV, which makes the least direct gap 2.89 eV, as in HSE06. That is also its band gap, to within 0.02 eV.", "The transition across r²SCAN+rVV10's least direct gap, at a point near k = (−0.27, 0.48, 0.36), is weak: its Kane energy 2|p|²/m is 0.01 eV, as a mean over polarisations. The first transition at that point whose mean Kane energy is 1 eV or more lies 0.55 eV higher.", "Some polarisation reaches 1 per μm at 2.98 eV, and at 3.76 eV all of them do, a spread of 0.79 eV. The first polarisation lies at 37° from c and the last at 8° from b, 64° apart.", "Up to 10 eV, the mean ε₂, smoothed by 0.1 eV, has 5 peaks, of which the lowest in energy and the most prominent are 5.8 at 3.5 eV, 2.0 at 4.1 eV, 3.7 at 5.5 eV and 1.8 at 9.2 eV.", "The mean indices, the absorption, its onsets and the efficiency are from n and k averaged over the three principal polarisations, whose permittivities are the eigenvalues of the complex tensor. The electronic permittivity is the mean of those eigenvalues in the static limit, and so needn't be the mean index squared.", "Sunlight (AM1.5G) offers 2.6 mA/cm² above the band gap of 2.87 eV, of which a film 500 nm thick on a mirror, with no reflection at its front, absorbs 1.7. With only the radiative loss of a perfect absorber with that gap, a film's efficiency would be 3.9%.", "The remaining notes are on the crystal's structure and ground state.", "Its volume ends 8% smaller than in the measured structure from which it began. The calculation leaves out thermal and zero-point expansion."]}, "run_times": {"this_property": ["HSE06 single point with band energies (68 atoms, 18 k-points, bands at 7 k-points): 1.7 min on 32 vCPUs (Intel Xeon).", "r²SCAN+rVV10 single point with independent-particle optics (68 atoms, 30 k-points, 255 bands, k·p interpolation between the k-points): 33 s on 16 vCPUs (AMD EPYC).", "r²SCAN+rVV10 single point with independent-particle optics (68 atoms, 30 k-points, 1 k-point for the optics, 87 empty bands): 21 s on 16 vCPUs (AMD EPYC).", "Together these used 69 vCPU-minutes."]}}